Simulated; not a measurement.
{"formula": "Cu2SiS3", "space_group": "Cc", "property": "point defect", "of": {"defect": "N on S's site", "site": ["S", "4a", 0.387, 0.0758, 0.1442]}, "method": {"name": "r²SCAN supercell at one k-point, searched from several starting structures in PBEsol, corrected for its size, and set against HSE06's band edges", "program": "VASP 6.6.1, with our DFT code for the band edges and the permittivity, and pydefect 0.10.1 for the correction", "known_error": "Twenty-four acceptors' levels were 0.26 eV from measured ones on average, and mostly too deep; formation energies were 0.5 eV off for Schottky and Frenkel pairs, nearly all in halides, and a like calculation of neutral oxygen vacancies was 0.8 eV off."}, "notes": ["N₂ is taken as no richer than at 1000 K and 1 bar, and all else is at 0 K.", "The remaining notes are on the crystal's structure and ground state.", "r²SCAN puts Cu's and Ag's filled d levels too high, so such a compound's gap is typically 0.6 to 1.1 eV too narrow, and can close."], "caution": "Some of these results are doubtful; see the notes after them.", "values": {"host_band_gap_eV": 2.46, "stable_charges": [0, -1], "transition_levels": [{"charges": "0/-1", "above_valence_band_eV": 0.13, "below_conduction_band_eV": 2.33, "kind": "shallow acceptor"}], "formation_energy_with_fermi_level_at_valence_band_top_eV": {"0": 2.39, "-1": 2.52}, "formation_energy_with_fermi_level_in_mid_gap_eV": 1.29, "growth_for_these_energies": {"favours_the_defect": "most", "chemical_potentials_from_elements_at_0_K_eV": {"N": -2.03, "S": -1.0}, "in_equilibrium_with": ["the phases into which the crystal would decompose, in its place", "solid Cu₄Si from our own calculations", "solid Cu₅Si₂S₇ (structure by analogy)", "solid Si₃N₄ from the Materials Project"]}}, "structure": {"cell": {"a": 6.308, "b": 11.103, "c": 6.288, "beta": 108.32}, "sites": [["Cu", "4a", 0, 0.0875, 0], ["Cu", "4a", 0, 0.2549, 0.4969], ["Si", "4a", 0.0215, 0.4152, 0.0197], ["S", "4a", 0.3716, 0.4158, 0.1168], ["S", "4a", 0.3821, 0.2387, 0.6171], ["S", "4a", 0.387, 0.0758, 0.1442]], "relaxed_in": "r²SCAN", "starting_structure": "a calculated one from the Materials Project"}, "ground_state": {"method": "r²SCAN", "program": "our DFT code", "energy_above_hull_meV_per_atom": 6, "magnetic_order": "none"}, "notes_on_the_results": {"notes": ["Charges from +1 to −1 were calculated, in a supercell of 48 atoms whose images lie 9.6 Å apart. There, at one mean-value k-point, away from Γ, VASP relaxed eight defect structures with PBEsol, and then, with r²SCAN, the best at each charge that the defect held. A relaxation stops, often at its first step in the second functional, once it is predicted to gain under 4 meV more in the first or 8 meV in the second, and that gain is counted. One that runs out of steps may have up to 50 meV left. The size correction (after Kumagai and Oba) uses a static permittivity of 9.0 to 10.7 by axis. Of three sites it is on the one that is lowest at a charge of −1, by 0.80 and 0.84 eV in PBEsol. Its other charges were started only there, and on another site its levels may differ.", "Aligned by the mean electrostatic potential, HSE06's valence-band top lies 0.72 eV below r²SCAN's, and its conduction-band bottom 0.10 eV above r²SCAN's, whose gap is 1.63 eV with the supercell's settings. Unless it is said below, a deep level stays put while those edges move, so its depth changes by that edge's shift.", "The level (0/−1) is shallow: no deeper state of its hole was found by a search that began in PBEsol, and a hydrogen-like model with a calculated band mass of 0.89 free-electron masses binds it by roughly 0.13 eV.", "At a charge of −1, it has 2 Si at 1.76 Å and 2 Cu at 2.09 to 2.13 Å, where S had 2 Si at 2.22 to 2.25 Å and 2 Cu at 2.32 Å, and lies 0.3 Å off the site.", "These energies put the crystal 6 meV per atom above its competing phases of other formulas, which is within the functional's error, so it is taken as level with them, which narrows the chemical potentials' range or fixes them.", "Only the nearest neighbours are listed, so longer bonds may be left out. HSE06 often makes so wide a gap too narrow, by a few tenths of an eV or, in the widest, by over 2 eV, so levels may lie further from one edge or both than is given, and one just inside the true gap may be missed. The edges' error also passes into the formation energies of charged states, and of those with a shallow or localised carrier."]}, "run_times": {"this_property": ["Our DFT code, r²SCAN single point (12 atoms, 45 k-points): 6 s on 4 vCPUs (AMD EPYC 9R45).", "Our DFT code, HSE06 single point with band energies (12 atoms, 45 k-points, bands at 4 k-points): 86 s on 16 vCPUs (AMD EPYC).", "Our DFT code, r²SCAN single point with band energies (12 atoms, 108 k-points, bands at 4 k-points): 20 s on 4 vCPUs (AMD EPYC).", "Our DFT code, r²SCAN DFPT Γ-point phonons, permittivity and Born charges with their ground state (12 atoms, 80 k-points, further k-points of its own for the field's response): 86 s on 16 vCPUs (AMD EPYC).", "pydefect, finite-size charge corrections, 7 runs: 2 to 3 s each on 4 vCPUs (AMD EPYC), summing to 18 s.", "Its runs, timed or not, include those on the perfect crystal, and any on an element, but not those behind its hull of competing phases."]}}